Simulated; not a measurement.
{"material": "amorphous SiO₂/largely crystalline HfO₂ with an oxide layer of 50% Ag and 50% Ba", "family": "dipole layers between amorphous silica and largely crystalline hafnia", "design": {"dopant": "Ag", "codopant": "Ba", "share": 50}, "added_cations_1e14_per_cm2": {"Ag": 3.63, "Ba": 3.63}, "method": "Learned potentials made this structure. NEP89 quenched the two films, and PET-MAD relaxed them, and then, with every mass set to 25 u, melted the middle of the stack at 5000 K, held it at 3200 K for 4.5 ps, cooled it to 1400 K in 9 ps and then to 100 K, and relaxed it. r²SCAN at 500 eV (PAW, Γ point, dipole correction) then relaxed it for up to 12 steps, towards 0.12 eV/Å. Atoms tagged 0 stayed where the potentials put them, and those tagged 2 moved as one body. The undoped stacks' and crystalline oxides' values were calculated beforehand in the DFT code, with the same PAW files. A threshold shift is the vacuum step of a blank, which is the same stack with a layer of HfO₂, less this stack's.", "check_against_measurements": "This method missed its check: for six elements, differences between mean shifts were 0.32 V off, where 0.25 was allowed and predicting no change gives 0.44. That supports a large change's direction, and not its size. The other quantities are unchecked. No measured shift was compared for Ag. No measured shift was compared for Ba.", "limits": "There is no silicon channel, gate metal or fixed charge, and the layer was put at the interface by hand. The potentials have no explicit long-range electrostatics. PET-MAD's energies favour large dipoles more than r²SCAN's do, so it probably exaggerates differences between layers. The slab's free faces can set its gap. The melt's height is fixed by an assumed volume for each oxide, which the added thickness mostly repeats.", "note": "This is one small glass. Its step scatters from glass to glass by 0.6 to 1.2 V, depending on the layer, so only the mean of many is a prediction. A state's shares are as the DFT code divides it among the atoms, and another division would give other shares.", "zero_of_the_shifts": "The blank only adds HfO₂ to HfO₂, which should shift nothing, yet its vacuum step lies 0.26 ± 0.05 V from that of the stack with no layer, for an unknown cause. So the zero of these shifts is unsure by about that much, and those from the blank were mostly more negative than the measured ones.", "threshold_shift_of_all_cells_V": {"mean": -1.157, "standard_error": 0.089, "cells": 121, "mean_from_the_stack_with_no_layer": -0.899}, "r2SCAN": {"vacuum_step_hafnia_less_silica_eV": -0.771, "slab_gap_eV": 2.051, "highest_filled_state_shares": {"Si": 0.01, "O": 0.57, "Hf": 0.02, "Ag": 0.4, "Ba": 0.01}, "lowest_empty_state_shares": {"Si": 0.01, "O": 0.35, "Hf": 0.05, "Ag": 0.55, "Ba": 0.04}, "threshold_shift_V": -1.007, "largest_force_left_eV_per_angstrom": 2.587, "dopants": {"Ag": {"effective_coordination_number": 2.59, "oxygen_bond_angstrom": 2.241, "share_of_its_oxygens_on_Si": 0.4, "share_of_its_oxygens_on_Hf": 0.7}, "Ba": {"effective_coordination_number": 5.1, "oxygen_bond_angstrom": 2.747, "share_of_its_oxygens_on_Si": 0.61, "share_of_its_oxygens_on_Hf": 0.39}}, "Si_O_Si_bridges": 44, "oxygens_on_one_Si": 8, "O_O_bonds": 0}, "structure_from_the_learned_potentials": {"cell_angstrom": [10.5, 10.5, 29.0], "elements": "Si O O Si O O O O O O O O O O Si O O O O Si O Si O Si O O O Si O O Si O Si Si O O O O O Si O O Si Si Si Si Si O O O O O O Si Si O O O Si Si Si Si O O O O O O Si Si O O O O O Hf O O Hf Hf O O O Hf Hf O Hf O Hf O O Hf O O O O O O O O O O Hf Hf O Hf O Hf Hf Hf O O Hf O O O O O O O O Hf O O O O O O Hf O O Hf O Hf Hf O Hf O Hf Hf Hf O O O Ag O Ag Ba Ba Ag O O O O Ag O Ba Ba", "tags": "01100000110010110111111101010010011001101110101111100110110000110000011012222112121222122211122222122121112111112111221112112121122211112221212211111111111111", "positions_angstrom": [[5.218, 5.362, 7.969], [1.021, 6.135, 11.694], [7.988, 3.74, 9.204], [4.324, 3.213, 6.08], [1.137, 1.319, 5.896], [6.629, 0.207, 6.098], [0.399, 10.289, 8.05], [4.559, 6.758, 7.41], [2.106, 5.04, 9.484], [1.422, 2.579, 12.917], [2.836, 3.386, 5.438], [2.194, 7.564, 6.626], [0.756, 8.087, 9.934], [7.838, 1.337, 8.216], [1.559, 3.508, 9.224], [9.591, 5.871, 9.97], [4.456, 1.588, 6.209], [8.982, 9.234, 9.641], [7.337, 7.292, 10.344], [6.926, 0.489, 16.889], [5.539, 5.505, 9.567], [4.411, 9.82, 9.417], [3.999, 0.514, 10.444], [7.724, 0.706, 12.164], [0.028, 6.51, 5.478], [8.553, 1.174, 13.431], [10.154, 7.907, 7.631], [10.456, 6.946, 10.793], [5.563, 3.87, 5.204], [4.366, 4.037, 7.503], [2.589, 2.981, 11.923], [4.326, 9.26, 6.258], [7.028, 4.199, 5.906], [9.334, 4.605, 8.991], [9.458, 7.738, 11.791], [3.38, 8.829, 8.622], [7.637, 2.713, 6.114], [5.125, 8.807, 10.46], [6.113, 1.016, 12.275], [1.472, 2.885, 6.175], [3.272, 7.016, 10.777], [7.684, 9.587, 11.894], [4.394, 7.872, 11.608], [0.607, 7.782, 6.308], [2.442, 5.689, 10.945], [0.201, 0.11, 6.429], [8.262, 8.474, 10.898], [7.286, 4.854, 11.642], [6.568, 1.977, 16.483], [3.466, 6.514, 15.289], [5.509, 6.732, 12.007], [1.792, 2.91, 7.766], [9.182, 0.542, 6.117], [6.474, 5.971, 10.886], [7.488, 2.222, 9.543], [9.522, 5.233, 7.527], [5.912, 2.275, 9.999], [2.201, 2.609, 10.381], [10.381, 8.952, 8.863], [7.81, 1.194, 6.614], [5.103, 0.162, 6.65], [3.623, 8.076, 7.197], [10.459, 3.53, 9.443], [8.25, 1.568, 10.84], [5.194, 0.178, 8.258], [0.514, 9.245, 5.594], [6.644, 5.122, 7.201], [0.252, 3.848, 5.702], [9.777, 5.136, 5.94], [5.033, 1.536, 11.173], [4.08, 2.373, 12.187], [8.309, 4.967, 5.218], [8.425, 0.418, 17.643], [5.443, 8.486, 21.971], [5.445, 5.767, 21.787], [1.947, 7.021, 23.368], [1.946, 5.768, 21.787], [3.446, 2.775, 16.285], [8.707, 6.705, 19.709], [5.441, 1.766, 23.36], [0.105, 5.313, 14.998], [3.692, 0.473, 23.725], [4.93, 8.126, 17.282], [7.192, 9.603, 22.257], [0.194, 4.358, 22.274], [1.941, 3.241, 21.978], [5.288, 8.629, 19.182], [7.19, 2.913, 23.794], [8.94, 1.766, 23.363], [8.943, 3.244, 21.982], [10.376, 8.66, 16.099], [3.646, 6.626, 17.212], [3.34, 1.756, 19.269], [7.192, 8.167, 23.791], [1.937, 0.517, 21.773], [8.947, 5.772, 21.793], [8.94, 0.519, 21.774], [1.945, 8.488, 21.97], [2.26, 4.834, 18.039], [0.191, 2.912, 23.796], [5.442, 0.515, 21.773], [2.985, 4.583, 11.967], [3.693, 4.356, 22.267], [1.665, 0.704, 19.642], [8.811, 5.839, 17.972], [5.518, 5.312, 19.63], [3.695, 8.169, 23.789], [1.898, 5.965, 19.657], [3.701, 3.386, 18.141], [9.108, 3.325, 19.373], [7.499, 4.642, 20.108], [3.624, 4.525, 20.189], [5.444, 7.019, 23.369], [4.938, 5.106, 17.663], [6.628, 7.09, 19.593], [3.883, 9.775, 20.11], [7.19, 0.471, 23.73], [3.697, 5.724, 23.742], [7.643, 1.833, 19.806], [8.884, 8.553, 18.823], [0.119, 4.464, 20.133], [3.694, 9.604, 22.253], [6.961, 9.794, 20.195], [3.833, 8.553, 12.916], [7.194, 5.724, 23.747], [7.823, 4.579, 14.987], [8.944, 8.49, 21.979], [10.386, 1.713, 19.577], [8.801, 0.047, 19.578], [5.444, 3.24, 21.975], [0.201, 5.725, 23.75], [1.94, 1.766, 23.361], [5.502, 3.153, 19.113], [5.646, 1.28, 19.758], [0.318, 8.589, 18.008], [0.23, 7.072, 19.728], [0.195, 9.606, 22.255], [0.189, 0.471, 23.73], [8.946, 7.023, 23.375], [9.185, 4.874, 16.278], [7.193, 4.358, 22.272], [0.224, 9.746, 20.146], [3.691, 2.913, 23.791], [0.198, 8.169, 23.789], [9.209, 10.142, 14.983], [3.953, 6.926, 19.473], [1.965, 4.466, 15.659], [9.315, 3.82, 12.842], [5.724, 8.014, 14.675], [0.043, 1.372, 16.795], [5.795, 0.091, 18.132], [6.906, 9.901, 15.71], [1.885, 7.357, 17.863], [9.49, 3.259, 17.404], [2.108, 1.92, 14.843], [1.353, 10.341, 17.885], [5.685, 3.219, 14.691], [1.384, 7.569, 14.278]]}, "structure_after_r2SCAN": {"cell_angstrom": [10.5, 10.5, 29.0], "elements": "Si O O Si O O O O O O O O O O Si O O O O Si O Si O Si O O O Si O O Si O Si Si O O O O O Si O O Si Si Si Si Si O O O O O O Si Si O O O Si Si Si Si O O O O O O Si Si O O O O O Hf O O Hf Hf O O O Hf Hf O Hf O Hf O O Hf O O O O O O O O O O Hf Hf O Hf O Hf Hf Hf O O Hf O O O O O O O O Hf O O O O O O Hf O O Hf O Hf Hf O Hf O Hf Hf Hf O O O Ag O Ag Ba Ba Ag O O O O Ag O Ba Ba", "tags": "01100000110010110111111101010010011001101110101111100110110000110000011012222112121222122211122222122121112111112111221112112121122211112221212211111111111111", "positions_angstrom": [[5.218, 5.362, 7.969], [1.13, 6.165, 11.631], [7.974, 3.766, 9.202], [4.324, 3.213, 6.08], [1.137, 1.319, 5.896], [6.629, 0.207, 6.098], [0.399, 10.289, 8.05], [4.559, 6.758, 7.41], [2.09, 4.95, 9.449], [1.642, 2.558, 13.128], [2.836, 3.386, 5.438], [2.194, 7.564, 6.626], [0.785, 8.09, 9.902], [7.838, 1.337, 8.216], [1.542, 3.423, 9.266], [9.626, 5.813, 9.988], [4.456, 1.588, 6.209], [8.967, 9.174, 9.629], [7.377, 7.211, 10.458], [6.755, 1.766, 16.076], [5.568, 5.485, 9.562], [4.432, 9.816, 9.392], [4.04, 0.476, 10.455], [7.809, 0.711, 12.071], [0.028, 6.51, 5.478], [8.753, 1.24, 13.22], [10.154, 7.907, 7.631], [10.518, 6.908, 10.746], [5.563, 3.87, 5.204], [4.366, 4.037, 7.503], [2.662, 2.942, 11.999], [4.326, 9.26, 6.258], [7.028, 4.199, 5.906], [9.356, 4.569, 8.983], [9.546, 7.716, 11.758], [3.38, 8.829, 8.622], [7.637, 2.713, 6.114], [5.253, 8.747, 10.289], [6.191, 0.895, 12.175], [1.472, 2.885, 6.175], [3.349, 6.919, 10.506], [7.797, 9.574, 11.918], [4.343, 7.883, 11.375], [0.607, 7.782, 6.308], [2.498, 5.634, 10.868], [0.201, 0.11, 6.429], [8.304, 8.422, 10.927], [7.103, 4.797, 11.792], [6.616, 3.076, 15.171], [3.241, 7.474, 14.792], [5.4, 6.758, 11.978], [1.792, 2.91, 7.766], [9.182, 0.542, 6.117], [6.418, 5.945, 10.937], [7.492, 2.238, 9.517], [9.522, 5.233, 7.527], [5.928, 2.276, 9.981], [2.156, 2.553, 10.466], [10.381, 8.952, 8.863], [7.81, 1.194, 6.614], [5.103, 0.162, 6.65], [3.623, 8.076, 7.197], [10.432, 3.44, 9.423], [8.297, 1.539, 10.74], [5.194, 0.178, 8.258], [0.514, 9.245, 5.594], [6.644, 5.122, 7.201], [0.252, 3.848, 5.702], [9.777, 5.136, 5.94], [5.082, 1.51, 11.166], [4.185, 2.385, 12.162], [8.309, 4.967, 5.218], [8.214, 1.768, 16.92], [5.21, 9.812, 21.306], [5.211, 7.093, 21.122], [1.713, 8.347, 22.704], [1.712, 7.094, 21.122], [3.253, 3.964, 15.665], [8.411, 8.101, 19.258], [5.208, 3.092, 22.695], [-0.123, 6.057, 14.294], [3.458, 1.799, 23.06], [4.601, 9.471, 16.58], [6.959, 10.93, 21.592], [-0.04, 5.685, 21.61], [1.707, 4.567, 21.313], [5.074, 9.926, 18.456], [6.957, 4.239, 23.129], [8.707, 3.092, 22.698], [8.71, 4.57, 21.317], [9.886, 8.555, 15.835], [3.403, 7.888, 16.639], [3.0, 3.065, 18.61], [6.959, 9.494, 23.126], [1.703, 1.843, 21.109], [8.714, 7.098, 21.128], [8.707, 1.845, 21.109], [1.712, 9.814, 21.306], [2.021, 6.152, 17.305], [-0.042, 4.238, 23.131], [5.208, 1.841, 21.108], [3.059, 4.559, 11.91], [3.46, 5.682, 21.602], [1.321, 2.047, 18.891], [8.806, 6.916, 17.789], [5.277, 6.628, 18.978], [3.461, 9.495, 23.124], [1.542, 7.112, 19.016], [3.426, 4.685, 17.49], [8.803, 4.839, 18.544], [7.193, 5.938, 19.51], [3.366, 5.848, 19.513], [5.211, 8.346, 22.705], [4.728, 6.394, 17.016], [6.43, 8.404, 18.883], [3.775, 11.127, 19.402], [6.957, 1.797, 23.065], [3.463, 7.05, 23.077], [7.445, 3.226, 19.052], [8.626, 9.873, 18.252], [-0.008, 5.746, 19.479], [3.461, 10.93, 21.588], [6.731, 11.19, 19.493], [3.635, 8.798, 12.448], [6.961, 7.051, 23.082], [7.435, 6.804, 14.894], [8.711, 9.816, 21.314], [10.142, 3.106, 18.678], [8.556, 1.465, 18.876], [5.21, 4.566, 21.31], [-0.032, 7.051, 23.085], [1.707, 3.092, 22.696], [5.232, 4.415, 18.392], [5.406, 2.565, 19.063], [0.065, 9.658, 17.554], [-0.011, 8.431, 19.208], [-0.038, 10.932, 21.59], [-0.045, 1.797, 23.065], [8.713, 8.349, 22.71], [9.073, 6.71, 15.738], [6.96, 5.684, 21.607], [-0.027, 11.112, 19.472], [3.458, 4.24, 23.126], [-0.035, 9.495, 23.124], [9.077, 10.35, 14.907], [3.894, 8.244, 18.833], [1.462, 4.923, 15.005], [9.276, 3.898, 12.942], [5.777, 8.961, 14.203], [-0.594, 2.797, 15.925], [5.588, 1.61, 17.331], [6.766, 10.836, 15.346], [1.76, 8.643, 17.499], [8.979, 4.814, 16.569], [1.927, 1.936, 15.397], [1.054, 11.485, 17.129], [5.412, 5.058, 14.249], [1.28, 8.365, 13.616]]}, "run_times": ["melt and quench of 2 cells with the learned potential PET-MAD, 64 runs (158 atoms): 1,926 to 5,491 s each on 4 vCPUs (AMD EPYC, Intel Xeon).", "r²SCAN relaxation, 122 runs (158 atoms): 113 to 1,238 s each on 16 vCPUs (AMD EPYC, Intel Xeon).", "HSE06 single point, 3 runs (158 atoms): 436 to 869 s each on 16 vCPUs (AMD EPYC, Intel Xeon)."]}